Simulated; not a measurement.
{"material": "amorphous HfO₂", "defect": "Os in place of Hf", "method": "These results are calculated by density functional theory, in the hybrid HSE06 unless a key names another functional. The film is modelled by 6 periodic cells, with no surface, which were chosen from 12 for a low energy and a wide gap. First the learned potential PET-MAD-S 1.6 quenched them from the melt at about 70 K/ps, with springs to keep hot anions from pairing. r²SCAN then aged each by keeping whichever of over 100 local disturbances lowered it, and r²SCAN+rVV10 relaxed it to zero stress. Plain r²SCAN then relaxed its atoms once more. Each site is a random Hf atom of a cell. The film only relaxes about the defect, and isn't melted or annealed with it, so an impurity that was there during growth may be bonded otherwise. Our plane-wave PAW DFT code relaxed each charge at fixed volume and spin, first in r²SCAN (500 eV) from distorted starts and from the neighbouring charges' structures, and then in HSE06 (450 eV) from the best of those, at Γ. Spin–orbit coupling and zero-point motion are left out. Charged cells have Kumagai and Oba's correction, and vertical levels that of Gake et al., both in our own code, with the film's dielectric constants from perturbation theory in r²SCAN, at Γ in one to three of its cells.", "known_error": "In our tests, mostly on vacancies, H and main-group guests in oxides and nitrides, a site's thermodynamic level in HSE06 moved by 0.05 eV in VASP at the same structures (root mean square), by 0.2 in a cell four times as large, and by 0.2 with 60% more starts, which moved a mean of six sites by 0.1. Most hardly moved, and a few by 1 eV or more. Those starts moved HSE06's vertical levels by 0.4 eV, and formation energies in both HSE06 and r²SCAN by 0.2, apart from two sites in Si₃N₄. Where we compared them, HSE06's gaps of such cells lay from about 1.5 eV under measured ones (SiO₂ and AlN) to about 1 over (Nb₂O₅), so whether a level near an edge is in a real film's gap isn't settled.", "check_against_measurements": "In HSE06, eleven vertical levels in amorphous oxides were 0.9 eV from measured absorption, photoemission and detrapping energies (root mean square), which misses our bar of 0.6, though an absorption also has the attraction that these leave out. The error in a change was 1.2 eV, against 2.1 for predicting none. HSE06's thermodynamic levels in two silicate glasses failed against redox potentials in melts: under 80% of pairs were in order, and changes were worse than predicting none. A melt compensates each charge and these cells don't, and the errors follow the defect's charge, by about 1 eV for each unit.", "definitions": "A level is the Fermi level at which two relaxed charges are equal in energy, whatever barrier lies between them. A vertical level keeps the atoms of its first charge, and has no attraction between electron and hole. Each method's edges are its own highest filled and lowest empty levels of the same cell with nothing added. They can be tail states, and they and the film's own traps can lie on the miscoordinated atoms that a fast quench leaves. U is the level at which a charge gains an electron less that at which it loses one. It is given only at sites where every carrier is on or beside the defect, and the spin on the Os changes in both steps with no bond between anions made or broken, so its mean needn't be the difference of the mean levels. A carrier counts as spread if under about half of it lies in a sphere of 15 atoms' volume. So small a cell can't hold a shallow, hydrogen-like state. A state with no unpaired electron is spin-restricted. Each method has its own state of each charge, which is the lowest that it found, except that one with a spread carrier has to be 0.7 eV lower to count, and one with a carrier trapped elsewhere 0.5 eV. Charges that weren't tried can be lower, as the film itself can trap further carriers. A bond is any contact within 0.45 Å of the covalent radii's sum that no third atom bridges at over 80°. Formation energies have the Fermi level at the method's own valence edge, and exchange atoms with hcp Os and hcp Hf. They leave out what the glass itself gained, where undoing the defect shows a gain. If the Os held all the change, its formal valence would be the charge plus 4. An atom's spin or share is that in its Voronoi cell.", "charges_tried": ["+2", "+1", "0", "−1", "−2"], "site": "5 of 6", "place_angstrom": [1.1, 0.61, 3.82], "bonds_of_the_Hf_that_was_there_in_r2scan": "O at 2.03, O at 2.07, O at 2.12, O at 2.20, O at 2.20, O at 2.27, O at 2.30 Å", "the_host_cells_atoms_by_number_of_bonds_in_r2scan": {"Hf": {"5": 1, "6": 17, "7": 16, "8": 1, "9": 1}, "O": {"2": 2, "3": 48, "4": 22}}, "structure_before_relaxing_made_from_the_r2scan_host": {"lattice_angstrom": [[11.121, 0.202, -0.323], [0.203, 11.042, -0.149], [-0.323, -0.149, 10.817]], "positions_angstrom": {"Hf1": [4.98, 5.27, 3.17], "Hf2": [10.66, 5.91, 9.07], "Hf3": [10.78, 9.32, 4.62], "Hf4": [8.72, 0.39, 9.89], "Hf5": [2.32, 7.56, 9.04], "Hf6": [5.89, 2.84, 9.09], "Hf7": [9.4, 3.11, 7.99], "Hf8": [2.0, 3.44, 8.98], "Hf9": [10.93, 4.09, 4.29], "Hf10": [3.6, 10.79, 1.56], "Hf11": [7.27, 9.58, 3.83], "Hf12": [7.41, 6.51, 8.43], "Hf13": [3.95, 2.83, 0.96], "Hf14": [3.06, 3.45, 5.33], "Hf15": [5.07, 8.08, 0.46], "Hf16": [4.77, 7.04, 6.09], "Hf17": [9.9, 5.91, 1.85], "Hf18": [1.32, 6.04, 6.31], "Hf19": [1.15, 1.34, 0.29], "Hf20": [9.69, 2.65, 1.61], "Hf21": [2.74, 8.35, 3.7], "Hf22": [10.43, 8.99, 8.41], "Hf23": [6.66, 0.23, 1.15], "Hf24": [2.11, 5.66, 0.87], "Hf25": [8.87, 1.4, 5.24], "Hf26": [3.83, 10.67, 5.91], "Hf27": [0.79, 0.04, 7.75], "Hf28": [7.2, 9.42, 6.94], "Hf29": [5.41, 1.33, 4.02], "Hf30": [8.52, 8.48, 0.38], "Hf31": [6.93, 5.32, 0.62], "Hf32": [4.43, 10.72, 9.2], "Hf33": [6.43, 3.91, 5.71], "Hf34": [0.59, 8.79, 1.26], "Hf35": [8.18, 6.65, 5.09], "O36": [8.67, 4.35, 1.07], "O37": [10.14, 7.97, 1.64], "O38": [5.57, 1.1, 10.1], "O39": [9.6, 5.77, 3.84], "O40": [1.12, 7.64, 5.08], "O41": [0.56, 7.69, 10.29], "O42": [5.56, 6.47, 1.66], "O43": [5.19, 10.17, 0.38], "O44": [9.01, 8.42, 4.2], "O45": [1.25, 2.38, 4.8], "O46": [3.94, 3.25, 9.78], "O47": [5.96, 7.8, 7.59], "O48": [0.91, 9.47, 3.23], "O49": [6.46, 4.76, 9.46], "O50": [1.7, 5.43, 9.55], "O51": [2.92, 0.15, 7.9], "O52": [0.31, 6.98, 7.92], "O53": [10.58, -0.02, 9.11], "O54": [3.12, 10.57, 3.61], "O55": [3.07, 6.75, 7.3], "O56": [9.07, 7.45, 9.44], "O57": [3.5, 6.95, 0.02], "O58": [9.49, 2.67, 3.74], "O59": [3.82, 1.52, 5.39], "O60": [0.0, 3.83, 8.78], "O61": [4.81, 3.33, 3.99], "O62": [5.56, 10.47, 4.6], "O63": [1.73, 7.18, 2.15], "O64": [0.06, 5.55, 0.54], "O65": [4.97, 1.23, 2.02], "O66": [7.13, 9.21, 1.81], "O67": [4.55, 5.03, 5.66], "O68": [10.21, 1.58, 6.78], "O69": [8.44, 3.38, 6.28], "O70": [6.57, 8.01, 5.03], "O71": [6.51, 7.24, 10.26], "O72": [10.36, 2.31, -0.39], "O73": [5.53, 10.49, 7.42], "O74": [10.8, 5.14, 6.0], "O75": [7.87, 2.03, 8.84], "O76": [2.0, 3.34, 0.27], "O77": [7.16, 0.42, 3.14], "O78": [8.53, 7.67, 6.91], "O79": [7.39, 10.06, 10.35], "O80": [1.75, 4.89, 4.66], "O81": [3.7, 8.69, 5.56], "O82": [8.36, -1.0, 8.35], "O83": [6.99, 5.67, 6.59], "O84": [2.42, 1.56, 2.18], "O85": [3.38, 4.58, 2.01], "O86": [4.05, 6.82, 4.01], "O87": [1.18, 1.61, 9.02], "O88": [6.84, 5.29, 4.09], "O89": [5.77, 3.83, 1.31], "O90": [3.92, 8.78, 2.04], "O91": [2.39, 3.99, 7.09], "O92": [8.87, 5.04, 8.53], "O93": [8.27, 1.39, 0.86], "O94": [10.12, 9.84, -0.04], "O95": [8.08, 10.58, 5.48], "O96": [11.11, 1.24, 1.8], "O97": [1.44, 9.28, 8.47], "O98": [1.82, 10.35, 0.72], "O99": [5.49, 3.0, 7.24], "O100": [10.67, 9.74, 6.53], "O101": [1.69, 10.79, 5.66], "O102": [6.91, 2.06, 5.01], "O103": [10.45, 11.26, 4.11], "O104": [3.31, 0.96, -0.1], "O105": [8.13, 6.72, 1.45], "O106": [3.96, 8.71, 9.39], "O107": [11.02, 4.19, 2.27], "Os108": [1.1, 0.61, 3.82]}}, "gap_in_hse06_ev": 5.72, "gap_in_r2scan_ev": 4.56, "levels": [{"charges": "+2/+1", "above_valence_edge_in_hse06_ev": 1.46, "below_conduction_edge_in_hse06_ev": 4.26, "above_valence_edge_in_r2scan_ev": 0.89}, {"charges": "+1/0", "above_valence_edge_in_hse06_ev": 2.65, "below_conduction_edge_in_hse06_ev": 3.07, "above_valence_edge_in_r2scan_ev": 2.01}, {"charges": "0/−1", "above_valence_edge_in_hse06_ev": 3.61, "below_conduction_edge_in_hse06_ev": 2.1, "above_valence_edge_in_r2scan_ev": 2.75}, {"charges": "−1/−2", "above_valence_edge_in_hse06_ev": 4.01, "below_conduction_edge_in_hse06_ev": 1.71, "above_valence_edge_in_r2scan_ev": 3.21}], "vertical_levels": [{"from_charge": "+2", "to_charge": "+1", "above_valence_edge_in_hse06_ev": 2.65, "below_conduction_edge_in_hse06_ev": 3.07}, {"from_charge": "+1", "to_charge": "+2", "above_valence_edge_in_hse06_ev": 0.38, "below_conduction_edge_in_hse06_ev": 5.34}, {"from_charge": "+1", "to_charge": "0", "above_valence_edge_in_hse06_ev": 3.58, "below_conduction_edge_in_hse06_ev": 2.14}, {"from_charge": "0", "to_charge": "+1", "above_valence_edge_in_hse06_ev": 1.74, "below_conduction_edge_in_hse06_ev": 3.98}, {"from_charge": "0", "to_charge": "−1", "above_valence_edge_in_hse06_ev": 4.46, "below_conduction_edge_in_hse06_ev": 1.25}, {"from_charge": "−1", "to_charge": "0", "above_valence_edge_in_hse06_ev": 2.39, "below_conduction_edge_in_hse06_ev": 3.32}, {"from_charge": "−1", "to_charge": "−2", "above_valence_edge_in_hse06_ev": 4.85, "below_conduction_edge_in_hse06_ev": 0.87}, {"from_charge": "−2", "to_charge": "−1", "above_valence_edge_in_hse06_ev": 3.15, "below_conduction_edge_in_hse06_ev": 2.57}], "u_by_charge_in_hse06_ev": {"+1": 1.19, "0": 0.97, "−1": 0.39}, "states_in_hse06": [{"charge": "+2", "unpaired_electrons": 2, "carriers": "on or beside the defect", "lowest_of_the_charges_tried_at_fermi_levels": "below 1.46 eV", "formation_energy_in_r2scan_ev": 6.56, "correction_included_in_hse06_ev": 0.23, "bonds_of_the_added_Os": "O at 1.77, O at 1.86, O at 1.90, O at 1.93, O at 1.99, O at 2.07 Å", "atoms_with_most_spin": [{"atom": "Os108", "spin": 1.22}, {"atom": "O96", "spin": 0.26, "from_the_added_atom_angstrom": 1.8, "bonds": "Os at 1.77, Hf at 2.25, Hf at 2.82 Å"}, {"atom": "O45", "spin": 0.17, "from_the_added_atom_angstrom": 1.9, "bonds": "Os at 1.90, Hf at 2.21, Hf at 2.28 Å"}, {"atom": "O54", "spin": 0.11, "from_the_added_atom_angstrom": 1.9, "bonds": "Os at 1.86, Hf at 2.19, Hf at 2.56, Hf at 2.58 Å"}], "other_minima": [{"uncorrected_energy_over_this_in_hse06_ev": 0.14, "unpaired_electrons": 2}, {"uncorrected_energy_over_this_in_hse06_ev": 0.29, "unpaired_electrons": 0}], "unpaired_electrons_tried_in_either_method": [0, 2], "starts": {"HSE06": 4, "r²SCAN": 15}, "largest_force_ev_per_angstrom": 0.052, "relaxed_positions_of_atoms_that_moved_over_0.15_angstrom": {"Hf3": [10.72, 9.02, 4.63], "Hf4": [8.73, 0.52, 9.76], "Hf7": [9.41, 3.51, 7.51], "Hf9": [10.72, 3.87, 4.42], "Hf11": [7.2, 9.42, 3.82], "Hf12": [7.26, 6.56, 8.47], "Hf18": [1.28, 5.87, 6.37], "Hf19": [1.34, 1.39, 0.11], "Hf25": [8.71, 1.18, 4.91], "Hf27": [0.89, -0.11, 7.77], "Hf33": [6.25, 4.0, 5.71], "Hf35": [8.12, 6.42, 5.2], "O38": [5.73, 1.09, 10.02], "O39": [9.67, 5.68, 3.98], "O40": [1.08, 7.46, 5.07], "O44": [8.93, 8.21, 4.22], "O45": [1.19, 2.13, 4.65], "O47": [5.87, 7.95, 7.69], "O51": [2.96, -0.08, 7.92], "O53": [10.49, 0.1, 8.82], "O54": [2.9, 10.81, 3.56], "O58": [9.28, 2.56, 3.57], "O60": [-0.1, 3.76, 8.94], "O62": [5.48, 10.45, 4.4], "O67": [4.34, 5.0, 5.51], "O68": [9.98, 2.11, 6.13], "O69": [8.29, 4.35, 5.96], "O72": [10.53, 2.01, -0.13], "O73": [5.58, 10.57, 7.29], "O74": [10.82, 4.82, 6.22], "O75": [8.09, 2.24, 8.65], "O76": [2.06, 3.41, 0.15], "O77": [7.31, 0.44, 3.23], "O78": [8.41, 7.56, 6.93], "O80": [1.52, 4.69, 4.7], "O83": [6.43, 5.8, 6.72], "O84": [2.54, 1.71, 1.86], "O87": [1.29, 1.59, 8.89], "O88": [6.72, 5.39, 4.1], "O92": [8.82, 5.21, 8.45], "O94": [10.26, 9.84, -0.22], "O95": [8.08, 10.41, 5.39], "O96": [11.2, 1.19, 2.28], "O102": [6.94, 2.1, 5.24], "O103": [10.56, 11.06, 4.19], "O104": [3.46, 0.9, -0.24], "Os108": [0.97, 0.36, 4.0]}}, {"charge": "+1", "unpaired_electrons": 3, "carriers": "on or beside the defect", "lowest_of_the_charges_tried_at_fermi_levels": "above 1.46 eV and below 2.65 eV", "formation_energy_in_r2scan_ev": 7.45, "correction_included_in_hse06_ev": 0.02, "bonds_of_the_added_Os": "O at 1.90, O at 1.94, O at 1.96, O at 1.98, O at 1.99, O at 2.04 Å", "atoms_with_most_spin": [{"atom": "Os108", "spin": 2.02}, {"atom": "O96", "spin": 0.26, "from_the_added_atom_angstrom": 1.9, "bonds": "Os at 1.90, Hf at 2.20, Hf at 2.35 Å"}, {"atom": "O45", "spin": 0.17, "from_the_added_atom_angstrom": 1.9, "bonds": "Os at 1.94, Hf at 2.17, Hf at 2.23 Å"}, {"atom": "O54", "spin": 0.15, "from_the_added_atom_angstrom": 2.0, "bonds": "Os at 1.96, Hf at 2.13, Hf at 2.48, Hf at 2.51 Å"}], "other_minima": [{"uncorrected_energy_over_this_in_hse06_ev": 0.42, "unpaired_electrons": 1}], "unpaired_electrons_tried_in_either_method": [1, 3], "starts": {"HSE06": 4, "r²SCAN": 17}, "largest_force_ev_per_angstrom": 0.032, "relaxed_positions_of_atoms_that_moved_over_0.15_angstrom": {"Hf3": [10.69, 9.02, 4.51], "Hf4": [8.68, 0.55, 9.72], "Hf7": [9.39, 3.5, 7.5], "Hf9": [10.73, 3.82, 4.44], "Hf11": [7.19, 9.4, 3.82], "Hf12": [7.27, 6.56, 8.47], "Hf14": [2.97, 3.37, 5.22], "Hf17": [9.99, 5.89, 1.98], "Hf18": [1.25, 5.87, 6.36], "Hf19": [1.33, 1.41, 0.36], "Hf22": [10.21, 8.97, 8.27], "Hf25": [8.7, 1.15, 4.9], "Hf27": [0.82, -0.11, 7.79], "Hf28": [7.06, 9.34, 6.89], "Hf33": [6.24, 3.99, 5.69], "Hf34": [0.71, 8.81, 1.16], "Hf35": [8.13, 6.4, 5.2], "O37": [10.25, 8.08, 1.69], "O38": [5.77, 1.05, 9.95], "O39": [9.67, 5.67, 3.98], "O40": [1.06, 7.45, 5.05], "O41": [0.73, 7.43, 10.44], "O44": [8.9, 8.19, 4.19], "O45": [1.19, 2.14, 4.68], "O47": [5.83, 7.91, 7.7], "O51": [2.89, -0.05, 7.91], "O53": [10.26, 0.09, 8.56], "O54": [3.01, 10.8, 3.57], "O58": [9.28, 2.53, 3.56], "O60": [-0.12, 3.72, 8.94], "O62": [5.48, 10.44, 4.44], "O65": [5.12, 1.27, 2.03], "O67": [4.33, 4.98, 5.54], "O68": [9.99, 2.11, 6.1], "O69": [8.29, 4.33, 5.94], "O72": [10.49, 1.97, -0.21], "O74": [10.8, 4.81, 6.23], "O75": [8.05, 2.26, 8.62], "O77": [7.3, 0.42, 3.24], "O79": [7.64, 10.13, 10.47], "O80": [1.51, 4.7, 4.71], "O82": [8.16, -1.08, 8.33], "O83": [6.45, 5.79, 6.7], "O84": [2.64, 1.74, 1.97], "O88": [6.72, 5.39, 4.1], "O91": [2.35, 3.85, 7.03], "O92": [8.83, 5.2, 8.44], "O93": [8.22, 1.56, 0.77], "O94": [10.36, 9.77, -0.35], "O95": [8.04, 10.4, 5.4], "O96": [11.32, 1.2, 2.06], "O97": [1.24, 9.22, 8.64], "O100": [10.67, 9.59, 6.37], "O102": [6.92, 2.1, 5.22], "O103": [10.43, 11.04, 4.02], "O104": [3.47, 0.96, -0.17], "O107": [10.98, 4.09, 2.4], "Os108": [0.95, 0.34, 4.0]}}, {"charge": "0", "unpaired_electrons": 2, "carriers": "on or beside the defect", "lowest_of_the_charges_tried_at_fermi_levels": "above 2.65 eV and below 3.61 eV", "formation_energy_in_r2scan_ev": 9.47, "bonds_of_the_added_Os": "O at 1.96, O at 2.02, O at 2.03, O at 2.03, O at 2.04, O at 2.06 Å", "atoms_with_most_spin": [{"atom": "Os108", "spin": 1.46}, {"atom": "O96", "spin": 0.14, "from_the_added_atom_angstrom": 2.0, "bonds": "Os at 1.96, Hf at 2.12, Hf at 2.25 Å"}], "other_minima": [{"uncorrected_energy_over_this_in_hse06_ev": 0.42, "unpaired_electrons": 0}, {"uncorrected_energy_over_this_in_hse06_ev": 0.8, "unpaired_electrons": 4}], "unpaired_electrons_tried_in_either_method": [0, 2, 4], "starts": {"HSE06": 4, "r²SCAN": 26}, "largest_force_ev_per_angstrom": 0.01, "relaxed_positions_of_atoms_that_moved_over_0.15_angstrom": {"Hf3": [10.71, 9.06, 4.57], "Hf4": [8.69, 0.53, 9.75], "Hf7": [9.42, 3.48, 7.5], "Hf9": [10.86, 3.86, 4.34], "Hf11": [7.21, 9.41, 3.84], "Hf14": [2.98, 3.34, 5.23], "Hf18": [1.28, 5.88, 6.36], "Hf19": [1.29, 1.4, 0.38], "Hf25": [8.77, 1.14, 4.96], "Hf33": [6.27, 3.97, 5.69], "Hf35": [8.14, 6.41, 5.2], "O38": [5.71, 1.08, 10.01], "O39": [9.7, 5.7, 3.97], "O40": [1.09, 7.48, 5.07], "O44": [8.92, 8.21, 4.22], "O45": [1.25, 2.2, 4.69], "O47": [5.85, 7.9, 7.7], "O53": [10.39, 0.03, 8.77], "O58": [9.38, 2.55, 3.64], "O60": [-0.11, 3.78, 8.93], "O67": [4.37, 4.99, 5.51], "O68": [9.99, 1.86, 6.35], "O69": [8.31, 4.29, 5.97], "O72": [10.47, 2.07, -0.24], "O74": [10.85, 4.74, 6.18], "O75": [8.04, 2.24, 8.65], "O77": [7.29, 0.41, 3.24], "O78": [8.41, 7.55, 6.94], "O79": [7.53, 10.11, 10.41], "O80": [1.59, 4.76, 4.68], "O83": [6.47, 5.77, 6.7], "O84": [2.62, 1.73, 2.0], "O92": [8.83, 5.18, 8.46], "O94": [10.25, 9.84, -0.21], "O95": [8.04, 10.41, 5.43], "O96": [11.3, 1.25, 1.98], "O102": [6.96, 2.09, 5.21], "O103": [10.37, 11.0, 3.97], "Os108": [0.94, 0.33, 3.96]}}, {"charge": "−1", "unpaired_electrons": 1, "carriers": "on or beside the defect", "lowest_of_the_charges_tried_at_fermi_levels": "above 3.61 eV and below 4.01 eV", "formation_energy_in_r2scan_ev": 12.22, "correction_included_in_hse06_ev": 0.17, "bonds_of_the_added_Os": "O at 2.04, O at 2.04, O at 2.04, O at 2.07, O at 2.13, O at 2.15 Å", "atoms_with_most_spin": [{"atom": "Os108", "spin": 0.8}], "other_minima": [{"uncorrected_energy_over_this_in_hse06_ev": 0.19, "unpaired_electrons": 3}, {"uncorrected_energy_over_this_in_hse06_ev": 0.37, "unpaired_electrons": 3}], "unpaired_electrons_tried_in_either_method": [1, 3, 5], "starts": {"HSE06": 4, "r²SCAN": 26}, "largest_force_ev_per_angstrom": 0.032, "relaxed_positions_of_atoms_that_moved_over_0.15_angstrom": {"Hf1": [4.82, 5.34, 3.36], "Hf2": [10.61, 5.87, 8.92], "Hf6": [5.96, 2.95, 9.32], "Hf7": [9.3, 3.12, 7.84], "Hf10": [3.43, 10.89, 1.86], "Hf13": [4.11, 2.82, 0.79], "Hf14": [2.93, 3.25, 5.17], "Hf15": [4.9, 8.02, 0.6], "Hf17": [10.15, 6.08, 1.84], "Hf19": [1.05, 1.2, 0.04], "Hf21": [2.84, 8.73, 4.09], "Hf24": [1.99, 5.38, 0.83], "Hf26": [4.21, 10.68, 6.27], "Hf27": [0.89, -0.05, 7.65], "Hf29": [5.22, 1.19, 4.09], "Hf31": [7.04, 5.44, 0.66], "Hf32": [4.43, 10.65, 9.48], "Hf34": [0.82, 8.67, 1.34], "O37": [10.17, 8.22, 1.66], "O38": [5.46, 1.14, 10.32], "O43": [5.09, 10.09, 0.71], "O44": [9.0, 8.26, 4.12], "O46": [3.88, 3.17, 9.6], "O49": [6.61, 4.89, 9.49], "O51": [2.98, 0.0, 8.11], "O54": [4.29, 10.33, 3.74], "O57": [3.39, 6.81, 0.12], "O59": [3.97, 1.53, 5.74], "O62": [6.09, 10.46, 5.4], "O63": [1.2, 6.72, 2.1], "O64": [-0.09, 5.36, 0.34], "O66": [7.3, 9.27, 1.86], "O67": [4.47, 5.03, 5.53], "O69": [8.44, 3.46, 6.08], "O70": [6.53, 7.9, 4.91], "O71": [6.41, 7.29, 10.38], "O73": [5.64, 10.51, 7.86], "O77": [6.97, 0.35, 3.28], "O81": [3.84, 8.75, 5.9], "O83": [6.77, 5.73, 6.57], "O84": [2.82, 1.44, 3.23], "O85": [3.53, 4.5, 1.94], "O86": [3.96, 7.01, 4.12], "O87": [1.27, 1.57, 8.87], "O89": [5.94, 3.71, 0.7], "O90": [3.21, 8.74, 2.01], "O91": [2.38, 3.9, 6.97], "O92": [8.85, 5.1, 8.26], "O93": [8.38, 1.3, 1.01], "O94": [10.2, 9.82, -0.21], "O95": [8.54, 10.39, 5.32], "O96": [11.49, 1.52, 1.78], "O99": [5.66, 3.19, 7.44], "O101": [1.98, 10.73, 5.55], "O102": [6.81, 1.94, 5.12], "O104": [3.22, 0.99, 0.16], "O105": [8.34, 6.79, 1.37], "O106": [3.93, 8.63, 9.58]}}, {"charge": "−2", "unpaired_electrons": 0, "carriers": "on or beside the defect", "lowest_of_the_charges_tried_at_fermi_levels": "above 4.01 eV", "formation_energy_in_r2scan_ev": 15.43, "correction_included_in_hse06_ev": 0.51, "bonds_of_the_added_Os": "O at 2.08, O at 2.09, O at 2.10, O at 2.16, O at 2.16, O at 2.19 Å", "unpaired_electrons_tried_in_either_method": [0, 2, 4], "starts": {"HSE06": 1, "r²SCAN": 20}, "largest_force_ev_per_angstrom": 0.046, "relaxed_positions_of_atoms_that_moved_over_0.15_angstrom": {"Hf1": [4.77, 5.37, 3.39], "Hf2": [10.61, 5.87, 8.9], "Hf3": [10.6, 9.38, 4.65], "Hf6": [5.95, 2.96, 9.33], "Hf7": [9.3, 3.11, 7.85], "Hf8": [1.98, 3.42, 8.82], "Hf10": [3.4, 10.93, 1.9], "Hf13": [4.1, 2.82, 0.79], "Hf14": [2.87, 3.16, 5.1], "Hf15": [4.88, 8.03, 0.63], "Hf17": [10.14, 6.08, 1.83], "Hf18": [1.43, 6.07, 6.2], "Hf19": [1.05, 1.19, 0.04], "Hf20": [9.83, 2.73, 1.56], "Hf21": [2.79, 8.84, 4.14], "Hf22": [10.5, 9.04, 8.53], "Hf24": [1.97, 5.37, 0.82], "Hf26": [4.23, 10.7, 6.32], "Hf27": [0.9, -0.07, 7.65], "Hf29": [5.21, 1.21, 4.09], "Hf31": [7.02, 5.45, 0.67], "Hf32": [4.43, 10.65, 9.52], "Hf34": [0.85, 8.67, 1.36], "O37": [10.17, 8.2, 1.62], "O38": [5.45, 1.16, 10.34], "O43": [5.08, 10.1, 0.73], "O44": [8.96, 8.26, 4.1], "O45": [1.04, 2.32, 4.89], "O46": [3.88, 3.17, 9.6], "O49": [6.61, 4.91, 9.5], "O51": [2.99, 0.0, 8.16], "O54": [4.39, 10.34, 3.71], "O57": [3.36, 6.82, 0.14], "O59": [3.98, 1.53, 5.77], "O60": [-0.07, 3.74, 8.67], "O62": [6.11, 10.48, 5.45], "O63": [1.18, 6.69, 2.09], "O64": [-0.1, 5.35, 0.32], "O66": [7.3, 9.29, 1.88], "O69": [8.45, 3.47, 6.08], "O70": [6.52, 7.91, 4.93], "O71": [6.39, 7.3, 10.4], "O73": [5.65, 10.5, 7.91], "O74": [10.87, 5.26, 5.94], "O77": [6.99, 0.38, 3.3], "O81": [3.87, 8.78, 5.94], "O83": [6.78, 5.74, 6.57], "O84": [2.87, 1.51, 3.29], "O85": [3.52, 4.51, 1.94], "O86": [3.93, 7.05, 4.14], "O87": [1.26, 1.57, 8.84], "O89": [5.94, 3.72, 0.7], "O90": [3.15, 8.77, 2.05], "O91": [2.38, 3.84, 6.94], "O92": [8.85, 5.1, 8.26], "O93": [8.39, 1.3, 1.01], "O94": [10.18, 9.83, -0.22], "O95": [8.54, 10.38, 5.33], "O96": [11.52, 1.55, 1.71], "O99": [5.67, 3.22, 7.45], "O101": [2.04, 10.65, 5.59], "O102": [6.8, 1.96, 5.14], "O104": [3.22, 1.0, 0.18], "O105": [8.32, 6.8, 1.39], "O106": [3.92, 8.63, 9.6]}}]}